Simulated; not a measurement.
{"formula": "Ca2AlNbO6", "space_group": "P2_1/c", "property": "the electronic and static permittivities, Born charges and optical vibrations at Γ", "method": {"name": "a repeat of the dielectric response, starting from the crystal as relaxed in r²SCAN", "program": "VASP 6.6.1", "run_in": "r²SCAN", "the_first_calculation_was_run_in": "r²SCAN", "as_run": ["VASP calculated the response to a field from finite fields, and the vibrations at Γ from displacements in r²SCAN, for the crystal as our DFT code relaxed it."], "by_quantity": ["birefringence: r²SCAN, of the electrons alone, at long wavelengths; in size", "refractive index: r²SCAN, of the electrons alone, at long wavelengths"], "the_first_calculation_in_general": "Perturbation theory gives the electronic permittivity and, except in most magnets, the Born charges. Where it can't take the ground state's functional, another stands in. Harmonic vibrations give the ions' part. Against measurements, r²SCAN's electronic permittivity was typically 5% off (HSE06's 2%), at worst 31% high or 66% low, and the top frequency 3%. Across 120 crystals, r²SCAN's static permittivity was typically 4% off below 20, and 21% above. Our DFT code gives the electrons' response and force constants. A repeat uses VASP. Our own scripts take slopes where runs give only forces or Berry phases, impose symmetry and sum rules, find the modes, and apply Gonze and Lee's formulas.", "caveats": ["VASP's response to a field is on a fixed k-mesh, and unlike our DFT code's has no test of its own error."]}, "notes": ["VASP calculated the response to a field from finite fields, and the vibrations at Γ from displacements in r²SCAN, for the crystal as our DFT code relaxed it.", "VASP's response to a field is on a fixed k-mesh, and unlike our DFT code's has no test of its own error. We set its finite fields up to 2.5 times as strong as those from which VASP warns of tunnelling."], "structure": {"cell": {"a": 5.36, "b": 5.425, "c": 9.296, "beta": 125.08}, "sites": [["Ca", "4e", 0.2414, 0.0368, 0.749], ["Al", "2a", 0, 0, 0], ["Nb", "2d", 0.5, 0, 0.5], ["O", "4e", 0.1698, 0.2171, 0.4626], ["O", "4e", 0.2449, 0.7085, 0.462], ["O", "4e", 0.3171, 0.0164, 0.2449]], "relaxed_in": "r²SCAN", "starting_structure": "a calculated one from the Open Quantum Materials Database"}, "values": {"electronic_permittivity": 4.22, "static_permittivity": 23.4, "refractive_index": 2.055, "birefringence": 0.016, "lowest_optical_vibration_at_Γ_in_cm⁻¹": 125, "highest_vibration_at_Γ_without_the_longitudinal_shift_in_cm⁻¹": 832, "highest_vibration_at_Γ_with_the_longitudinal_shift_in_cm⁻¹": 832}, "notes_on_the_results": {"notes": ["Electronic permittivity ε∞, with the ions held: 4.22 along b, and from 4.19 to 4.26 in the plane of a and c, with a mean of 4.22. Well below the gap and above the vibrations, the mean gives a refractive index of 2.055, and the birefringence is 0.016.", "Born charges in e, as means over directions: Ca +2.46, Al +3.93, Nb +6.19, O1 −2.50 (principal values −3.77, −1.86 and −1.85), O2 −2.51 (principal values −3.86, −1.86 and −1.81), O3 −2.51 (principal values −3.81, −1.94 and −1.77).", "Static permittivity, with the ions free and the cell held: 23.9 along b, and from 22.3 to 24.0 in the plane of a and c, with a mean of 23.4. Of the 19.2 that the ions add to the mean, 2.23 comes from the vibration at 300 cm⁻¹ (kinetic energy 47% O and 41% Nb), 1.99 from that at 178 cm⁻¹ (48% O and 39% Ca) and 1.97 from that at 313 cm⁻¹ (43% O and 39% Nb). The lowest vibration that adds 0.1 or more is at 129 cm⁻¹ (47% Ca and 45% Nb), and adds 0.17. The polar vibrations' mean frequency, weighted by what each adds and taken over inverse squares, is 246 cm⁻¹.", "Optical vibrations at Γ, without the longitudinal shift, run from 125 to 832 cm⁻¹, and number 57. The lowest one's kinetic energy is 47% Nb, 36% Ca and 15% O, and the highest one's 100% O. With the field that a long polar wave brings, the polar vibrations reach 798 cm⁻¹ at most, so the highest frequency is still the 832 of one that isn't polar."]}, "run_times": {"this_calculation": ["VASP, r²SCAN finite-field permittivity and Born charges with their ground state (20 atoms, 48 k-points): 56 min on 16 vCPUs (Intel Xeon).", "VASP, r²SCAN forces in one displaced cell for Γ phonons, 30 runs (20 atoms, 36 k-points): 93 s to 4.4 min each on 16 vCPUs, summing to 78 min.", "Together these used 36 vCPU-hours."]}}